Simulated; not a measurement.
{"formula": "Ba5GaI4", "space_group": "I4/m", "property": "relaxed structure and formation energy", "method": {"name": "r²SCAN+rVV10", "program": "our DFT code"}, "notes": ["A learned potential took the relaxation's first steps, and DFT finished it. No distortion of lower symmetry was looked for, except any that an order of spins or orbitals brings, so the crystal may be unstable against one.", "The values with spin–orbit coupling rest on a further run, with no atom moved. All the others leave it out. In our tests on six compounds, our DFT code and VASP differed by 0.01 eV per atom on average in the coupling's effect on the formation energy.", "The hull is built from a list of measured and predicted phases of these elements, in the same method. Most of those were relaxed by a learned potential and then loosely by DFT, which in a few left the potential's cell as it was.", "The states at the Fermi level are averaged over about 0.1 eV.", "A label such as Ba1 counts that element's sites, in the structure's order.", "The formation energy is relative to bcc Ba, α-Ga and solid I₂.", "Our list of phases has no other structure of this formula, so none was compared."], "values": {"formation_energy_eV_per_atom": -1.413, "energy_above_hull_meV_per_atom": 2, "cohesive_energy_eV_per_atom": 3.41, "band_gap_eV": 0.0, "states_at_fermi_level_per_eV_per_atom": 0.34, "unenhanced_sommerfeld_coefficient_mJ_per_K2_per_mol_of_atoms": 0.8, "density_g_per_cm3": 4.91, "volume_Å3_per_atom": 42.75, "magnetic_order": "none", "formation_energy_with_spin_orbit_eV_per_atom": -1.402, "band_gap_with_spin_orbit_eV": 0.0, "states_at_fermi_level_with_spin_orbit_per_eV_per_atom": 0.34, "dimensions_of_bonding": 3, "is_polar": false, "nearest_neighbours_Å": {"Ba–Ga": 3.26, "Ba–I": 3.5}, "neighbours": {"Ba1": "2 Ga at 3.48 Å and 4 I at 3.58 Å", "Ba2": "1 Ga at 3.26 Å and 5 I at 3.50 to 3.62 Å", "Ga": "6 Ba (4 at 3.26 and 2 at 3.48 Å) [octahedron]", "I": "6 Ba at 3.50 to 3.62 Å"}, "lowest_mixture_of_other_formulas": [{"formula": "Ba6GaI5", "space_group": "C2/m", "share_of_atoms": 0.933, "formation_energy_eV_per_atom": -1.452, "structure_is_from": "Alexandria"}, {"formula": "Ba2Ga2I", "space_group": "P6_3/mmc", "share_of_atoms": 0.056, "formation_energy_eV_per_atom": -1.084, "structure_is_from": "OQMD"}, {"formula": "Ba", "share_of_atoms": 0.011}], "energy_above_that_mixture_meV_per_atom": 2}, "structure": {"cell": {"a": 11.09, "c": 6.952}, "sites": [["Ba", "2a", 0, 0, 0], ["Ba", "8h", 0.2233, 0.4016, 0], ["Ga", "2b", 0, 0, 0.5], ["I", "8h", 0.0903, 0.6901, 0]], "relaxed_in": "r²SCAN+rVV10", "before_relaxation": {"source": "a calculated one from the Alexandria database", "space_group": "I4/m", "cell": {"a": 11.297, "c": 7.047}, "sites": [["Ba", "2a", 0, 0, 0], ["Ba", "8h", 0.2262, 0.4037, 0], ["Ga", "2b", 0, 0, 0.5], ["I", "8h", 0.0903, 0.6907, 0]]}}, "notes_on_the_results": {"notes": ["Through its 4 I, Ba1 shares edges with 4 Ba, and corners with 12 Ba (Ba–I–Ba 85 to 171°). Through its 5 I, Ba2 shares edges with 8 Ba, and corners with 9 Ba (Ba–I–Ba 81 to 179°). That count leaves out Ga.", "No moments survive from a start with parallel spins."], "on_the_method": {"known_error": "On compounds with a large volume per atom in our tests, it missed measured formation enthalpies by 0.06 eV per atom and volumes by 1.7% on average. Its competing phases and elements may have used any of our builds. Put on one zero, their energies agreed within 0.13 meV per atom in nine of ten, but about one magnetic run in fifty ended in another state."}}, "run_times": {"relaxation_and_ground_state": ["The learned potential PET-MAD, first guess at the structure, which DFT may not use (10 atoms): 16 s on 4 vCPUs (AMD EPYC).", "Our DFT code, r²SCAN+rVV10 single point (10 atoms, 24 k-points, spin-polarised): 4 s on 16 vCPUs (AMD EPYC).", "Our DFT code, r²SCAN+rVV10 single point, 2 runs (10 atoms, 96 k-points, light settings): 12 s and 21 s (spin-polarised) on 4 vCPUs (Intel Xeon 6975P-C).", "Our DFT code, r²SCAN+rVV10 relaxation, 2 runs (10 atoms): 18 s (96 k-points, 6 steps) and 25 s (256 k-points, 3 steps) on 4 vCPUs (AMD EPYC).", "Our DFT code, r²SCAN+rVV10 single point with band energies (10 atoms, 108 k-points, bands at 91 k-points): 55 s on 4 vCPUs (Intel Xeon 6975P-C).", "Our DFT code, r²SCAN+rVV10 single point with density of states (10 atoms, 45 k-points, 360-point k-mesh for the density of states): 24 s on 4 vCPUs (Intel Xeon 6975P-C).", "Our DFT code, r²SCAN+rVV10+SOC single point with density of states (10 atoms, 45 k-points, 360-point k-mesh for the density of states): 33 s on 16 vCPUs (Intel Xeon).", "Together these used 21 vCPU-minutes."]}}